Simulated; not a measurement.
{"formula": "Cs2NaLi2I5", "space_group": "C2/m", "property": "relaxed structure and formation energy", "method": {"name": "r²SCAN+rVV10", "program": "our DFT code"}, "notes": ["A learned potential took the relaxation's first steps, and DFT finished it. No distortion of lower symmetry was looked for, except any that an order of spins or orbitals brings, so the crystal may be unstable against one.", "The values with spin–orbit coupling rest on a further run, with no atom moved. All the others leave it out. In our tests on six compounds, our DFT code and VASP differed by 0.01 eV per atom on average in the coupling's effect on the formation energy.", "The hull is built from a list of measured and predicted phases of these elements, in the same method. Most of those were relaxed by a learned potential and then loosely by DFT, which in a few left the potential's cell as it was.", "A label such as I1 counts that element's sites, in the structure's order.", "The formation energy is relative to bcc Cs, bcc Na, bcc Li and solid I₂.", "Our list of phases has no other structure of this formula, so none was compared.", "The gap of a halide in r²SCAN+rVV10 is typically 25 to 35% too narrow, by our tests.", "With spin–orbit coupling a gap in r²SCAN+rVV10 is usually too narrow, so it needn't be nearer the real one than the gap without."], "values": {"formation_energy_eV_per_atom": -1.571, "energy_above_hull_meV_per_atom": 0, "cohesive_energy_eV_per_atom": 2.89, "band_gap_eV": 4.59, "gap_is_direct": true, "least_direct_gap_eV": 4.59, "density_g_per_cm3": 3.99, "volume_Å3_per_atom": 38.98, "magnetic_order": "none", "formation_energy_with_spin_orbit_eV_per_atom": -1.557, "band_gap_with_spin_orbit_eV": 4.31, "least_direct_gap_with_spin_orbit_eV": 4.31, "dimensions_of_bonding": 3, "is_polar": false, "nearest_neighbours_Å": {"Li–I": 2.73, "Na–I": 3.23, "Cs–I": 3.8}, "neighbours": {"Cs": "8 I at 3.80 to 4.22 Å", "Na": "6 I (4 at 3.23 and 2 at 3.26 Å) [NaI₆ octahedron, angles 86 to 94°]", "Li": "4 I (1 at 2.73, 1 at 2.74 and 2 at 2.78 Å) [LiI₄ tetrahedron, angles 104 to 117°]", "I1": "2 Li at 2.73 Å (180° apart) and 4 Cs at 3.80 Å", "I2": "2 Li at 2.78 Å (117° apart), 1 Na at 3.26 Å and 3 Cs (2 at 3.87 and 1 at 4.22 Å)", "I3": "1 Li at 2.74 Å, 2 Na at 3.23 Å and 3 Cs (1 at 3.83 and 2 at 3.92 Å)"}, "shortest_distances_of_other_pairs_Å": {"Na–Li": 3.82}, "lowest_mixture_of_other_formulas": [{"formula": "CsNaLiI3", "space_group": "Cmcm", "share_of_atoms": 0.6, "formation_energy_eV_per_atom": -1.55, "structure_is_from": "Alexandria"}, {"formula": "Cs3Li2I5", "space_group": "C2/m", "share_of_atoms": 0.333, "formation_energy_eV_per_atom": -1.628, "structure_is_from": "the Materials Project"}, {"formula": "LiI", "space_group": "Fm-3m", "share_of_atoms": 0.067, "formation_energy_eV_per_atom": -1.365, "structure_is_from": "the Materials Project"}], "energy_above_that_mixture_meV_per_atom": -7}, "structure": {"cell": {"a": 16.602, "b": 4.737, "c": 11.039, "beta": 116.12}, "sites": [["Cs", "4i", 0.185, 0, 0.7231], ["Na", "2a", 0, 0, 0], ["Li", "4i", 0.4487, 0, 0.7031], ["I", "2d", 0, 0.5, 0.5], ["I", "4i", 0.1438, 0, 0.3174], ["I", "4i", 0.3929, 0, 0.0653]], "relaxed_in": "r²SCAN+rVV10", "before_relaxation": {"source": "a calculated one, made by putting other elements into a structure from the Materials Project or the Crystallography Open Database and relaxing it with the learned potential PET-OMat", "space_group": "C2/m", "cell": {"a": 17.156, "b": 4.814, "c": 11.209, "beta": 115.43}, "sites": [["Cs", "4i", 0.1851, 0, 0.7227], ["Na", "2a", 0, 0, 0], ["Li", "4i", 0.4503, 0, 0.7035], ["I", "2d", 0, 0.5, 0.5], ["I", "4i", 0.1391, 0, 0.3107], ["I", "4i", 0.3962, 0, 0.0701]]}}, "notes_on_the_results": {"notes": ["Through its 6 I, Na shares edges with 2 Na and 4 Li. Through its 4 I, Li shares edges with 2 Na, and corners with 3 Li (Li–I–Li 117 to 180°). That count leaves out Cs.", "No moments survive from a start with parallel spins.", "The band gap is direct, at Γ."], "on_the_method": {"known_error": "On compounds with a large volume per atom in our tests, it missed measured formation enthalpies by 0.06 eV per atom and volumes by 1.7% on average. Its competing phases and elements may have used any of our builds. Put on one zero, their energies agreed within 0.13 meV per atom in nine of ten, but about one magnetic run in fifty ended in another state."}}, "run_times": {"relaxation_and_ground_state": ["The learned potential PET-MAD, first guess at the structure, which DFT may not use (10 atoms): 11 s on 4 vCPUs (Intel Xeon).", "Our DFT code, r²SCAN+rVV10 single point, 2 runs (10 atoms, 24 k-points): 15 s (spin-polarised) and 17 s on 4 vCPUs.", "Our DFT code, r²SCAN+rVV10 relaxation, 2 runs (10 atoms): 9 s (24 k-points, 6 steps) and 23 s (108 k-points, 2 steps) on 16 vCPUs.", "Our DFT code, r²SCAN+rVV10 single point with band energies (10 atoms, 30 k-points, bands at 63 k-points): 7 s on 16 vCPUs (AMD EPYC).", "Our DFT code, r²SCAN+rVV10 single point with band energies (10 atoms, 30 k-points, bands at 5 k-points): 18 s on 4 vCPUs (Intel Xeon).", "Our DFT code, r²SCAN+rVV10+SOC single point with band energies, 2 runs (10 atoms, 24 k-points): 9 s (bands at 11 k-points) and 13 s (with a search for the band edges over many further k-points) on 16 vCPUs (AMD EPYC).", "Together these used 20 vCPU-minutes."]}}